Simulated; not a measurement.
{"formula": "Mo2CoIr5", "space_group": "Amm2", "property": "Mössbauer parameters", "of": {"nucleus": "193Ir"}, "method": {"name": "r²SCAN", "program": "dft", "known_error": "These runs use the DFT code's usual PAW data, as the ground state did."}, "notes": ["The hyperfine field rests on the calculated magnetic order, leaves out its orbital and dipolar parts, which can be as large, and isn't given as a value. It has hardly been tested at this nucleus, and may be several times off.", "Spin–orbit coupling is left out, which can move the gradients at and beside Ir. In our tests it moved some heavy elements' by next to nothing, and Bi's in Bi₂Se₃ by over half.", "The gradients are those of the magnetic state, whose order, uneven filling of the orbitals or slight distortion can give a site a gradient or an asymmetry that the structure's symmetry forbids.", "Where the asymmetry is near 1, the signs and Vzz's axis say little.", "The remaining notes are on the crystal's structure and ground state.", "r²SCAN puts the magnetic metals Cr, Fe and Co too low in energy beside many of their compounds, so one that has been made can seem unstable, most of all where that element is among its competing phases.", "r²SCAN can give a metal moments that are too large, or that the real one lacks, and can choose the wrong order."], "caution": "Some of these results are doubtful; see the notes after them.", "structure": {"cell": {"a": 4.353, "b": 5.462, "c": 9.451}, "sites": [["Mo", "2a", 0, 0, 0], ["Mo", "2b", 0.5, 0, 0.3374], ["Co", "2a", 0, 0, 0.5005], ["Ir", "2b", 0.5, 0, 0.831], ["Ir", "4d", 0, 0.2484, 0.752], ["Ir", "4e", 0.5, 0.2462, 0.5794]], "relaxed_in": "r²SCAN", "starting_structure": "a calculated one from the Open Quantum Materials Database"}, "values": {"sites": {"Ir1": {"isomer_shift_mm_per_s": 0.79, "quadrupole_splitting_mm_per_s": -0.83, "Vzz_1e21_V_per_m2": -5.4, "asymmetry": 0.1, "Vzz_axis": "along a", "contact_hyperfine_field_T": null}, "Ir2": {"isomer_shift_mm_per_s": 0.69, "quadrupole_splitting_mm_per_s": 1.0, "Vzz_1e21_V_per_m2": 5.65, "asymmetry": 0.98, "contact_hyperfine_field_T": null}, "Ir3": {"isomer_shift_mm_per_s": 0.73, "quadrupole_splitting_mm_per_s": 0.28, "Vzz_1e21_V_per_m2": 1.62, "asymmetry": 0.85, "Vzz_axis": "along b (towards a neighbouring Ir)", "contact_hyperfine_field_T": null}}, "mean_isomer_shift_mm_per_s": 0.73}, "ground_state": {"method": "r²SCAN", "program": "dft", "energy_above_hull_meV_per_atom": 21, "magnetic_order": "antiferromagnetic"}, "notes_on_the_results": {"notes": ["The parameters are for atoms at rest. Velocities are for the γ ray of 73 keV. The splitting has the sign of eQVzz, for the ground level's tabulated quadrupole moment Q of +751 mb (Stone, IAEA, INDC(NDS)-0833, 2021). A site's number counts its element's sites in the structure's order.", "At Ir1 the calculation gives a contact hyperfine field of size 7.3 T.", "At Ir2 the asymmetry is so near 1 that the quadrupole splitting and Vzz have no sign.", "At Ir2 the calculation gives a contact hyperfine field of size 4.7 T.", "At Ir3, a coarser mesh of k-points changes the quadrupole splitting by 0.02 mm/s.", "At Ir3 the calculation gives a contact hyperfine field of size 8.6 T.", "By Löwdin's projections in the DFT code, Ir1's d orbitals hold 7.83 electrons, and dxy + dx²−y² − (dxz + dyz)/2 − dz² is +0.03, with z along the axis of Vzz; Ir2's d orbitals hold 7.88 electrons, and dxy + dx²−y² − (dxz + dyz)/2 − dz² is −0.09, with z along the axis of Vzz; Ir3's d orbitals hold 7.88 electrons, and dxy + dx²−y² − (dxz + dyz)/2 − dz² is +0.02, with z along the axis of Vzz. These counts move charge from anions to cations, so they compare only between sites with like neighbours, and to about 0.03 electron. A positive imbalance makes Vzz more positive, but uneven p orbitals, which aren't counted, often outweigh it.", "The isomer shift is against Ir metal, from the density at the nucleus by a straight line that is fitted to the measured shifts of 7 sites. So few sites make the known error itself unsure, and five of them are complex ions, which we calculated in salts of our own choice."]}, "run_times": {"this_property": ["r²SCAN single point with electric field gradients (16 atoms, 880 k-points, spin-polarised): 99 s on 16 vCPUs (Intel Xeon).", "r²SCAN single point with electric field gradients on a coarser k-mesh as a check (16 atoms, 392 k-points, spin-polarised): 90 s on 16 vCPUs (Intel Xeon).", "r²SCAN single point (16 atoms, 392 k-points, spin-polarised): 75 s on 16 vCPUs (AMD EPYC).", "Together these used 70 vCPU-minutes."]}}